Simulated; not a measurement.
{"formula": "NaGe3P3", "space_group": "Pmc2_1", "property": "relaxed structure and ground state", "method": {"name": "r²SCAN0", "program": "dft", "in_general": "The crystal is relaxed with density functional theory in a plane-wave PAW code, using r²SCAN0, a hybrid of r²SCAN with a quarter of exact exchange, with spin. DFT starts from a learned potential's guess (PET-MAD or PET-OMat) where that lies near the starting structure, and from the starting structure too where the guess goes far. A few collinear magnetic orders are tried wherever a moment survives, and the relaxation keeps the starting symmetry unless such an order lowers it. All this is at 0 K, for perfectly ordered crystals, without zero-point energy, spin–orbit coupling, a Hubbard U or long-range dispersion forces. Here r²SCAN relaxes each crystal first and searches its magnetic orders. r²SCAN0 then relaxes it again on a coarser k-mesh, and its energy is corrected to the usual mesh by the change that r²SCAN shows between the two. In HSE06, where we tested it, that leaves an error of about 2 meV per atom in an insulator, and up to 20 in a metal. Where both functionals give a crystal no moments and a gap of over 0.15 eV, and r²SCAN shows that the coarser mesh displaces its structure, that is corrected in the same way.", "caveats": ["Here k is in the reciprocal axes of the conventional cell. r²SCAN0 is meant for wide gaps. In our tests, those that it put under 5 eV were 0.8 eV too wide on average."]}, "structure": {"cell": {"a": 3.607, "b": 8.409, "c": 10.409}, "sites": [["Na", "2a", 0, 0.1335, 0], ["Ge", "2a", 0, 0.2065, 0.2854], ["Ge", "2a", 0, 0.5028, 0.8499], ["Ge", "2b", 0.5, 0.3185, 0.5843], ["P", "2a", 0, 0.2756, 0.7196], ["P", "2b", 0.5, 0.1311, 0.4224], ["P", "2b", 0.5, 0.4349, 0.9855]], "relaxed_in": "r²SCAN0", "starting_structure": "a measured one from the Crystallography Open Database", "before_relaxation": {"space_group": "Pmc2_1", "cell": {"a": 3.628, "b": 8.407, "c": 10.332}, "sites": [["Na", "2a", 0, 0.13, 0], ["Ge", "2a", 0, 0.2058, 0.277], ["Ge", "2a", 0, 0.4969, 0.8549], ["Ge", "2b", 0.5, 0.3148, 0.588], ["P", "2a", 0, 0.2654, 0.7242], ["P", "2b", 0.5, 0.1288, 0.423], ["P", "2b", 0.5, 0.4323, 0.9948]]}}, "values": {"volume_Å3_per_atom": 22.55, "density_g_per_cm3": 3.51, "formation_energy_eV_per_atom": -0.223, "band_gap_eV": 2.65, "least_direct_gap_eV": 2.91, "magnetic_order": "none"}, "measured": ["Measured at 93 K: a = 3.628 Å, b = 8.407 Å and c = 10.332 Å (Feng et al., Dalton Transactions, 2011; COD 7017702). The relaxed volume is 0.2% larger. In the measured cell, the relaxed fractional coordinates put every atom within 0.11 Å of its measured place. One Ge atom's nearest Ge in the measured crystal lies at 2.63 Å, and in the relaxed one those two lie 2.54 Å apart. One Ge atom's nearest Na in the measured crystal lies at 2.93 Å, and in the relaxed one those two lie 3.03 Å apart. Either the calculation or the measurement may be at fault, since published coordinates are often much less sure than the cell."], "notes_on_the_results": {"notes": ["Relaxed NaGe₃P₃: space group Pmc2_1, 14 atoms in the primitive cell, 22.55 Å³ per atom, 3.51 g/cm³", "Neighbours: Na has 5 P (2 at 2.98, 2 at 3.11 and 1 at 3.15 Å) and 1 Ge at 3.03 Å. Ge1 has 2 P at 2.38 Å, 1 Ge at 2.53 Å and 1 Na at 3.03 Å. Ge2 has 3 P (1 at 2.34 and 2 at 2.36 Å) and 1 Ge at 2.53 Å [GeP₃, with angles of 99 and 100°]. Ge3 has 4 P (1 at 2.31 and 3 at 2.32 Å) [GeP₄ tetrahedron, angles 102 to 114°]. P1 has 3 Ge (2 at 2.32 and 1 at 2.34 Å) and 1 Na at 3.15 Å. P2 and P3 have 3 Ge at 2.31 to 2.38 Å and 2 Na at 2.98 to 3.11 Å. The shortest Na–Na distance is 3.61 Å.", "Formation energy: −0.223 eV per atom, from bcc Na (space group Im-3m), Ge (space group Fd-3m) and black P (space group Cmce; measured enthalpies usually start from red P or else from white P, which lies higher).", "Magnetism: no moments.", "r²SCAN had relaxed the crystal to 22.78 Å³ per atom.", "Band gap (r²SCAN0): 2.65 eV, indirect, from a point near k = (0, 0, 0.42) to the zone-boundary point k = (0.5, 0, 0). The least direct gap is 2.91 eV, at a point near k = (0, 0, 0.42). On this structure r²SCAN's gap is 1.44 eV, from the zone-boundary point k = (0, 0.5, 0) to the zone-boundary point k = (0.5, 0, 0), and its least direct gap is 1.74 eV. Here k is in the reciprocal axes of the conventional cell. r²SCAN0 is meant for wide gaps. In our tests, those that it put under 5 eV were 0.8 eV too wide on average."]}, "run_times": {"this_calculation": ["r²SCAN single point, 6 runs (14 atoms): from 13 s (32 k-points, spin-polarised) to 51 s (120 k-points) on 4 vCPUs (Intel Xeon), summing to 2.8 min.", "r²SCAN relaxation, 2 runs (14 atoms): 32 s (20 k-points, 6 steps) and 49 s (32 k-points, 7 steps) on 4 vCPUs (Intel Xeon).", "r²SCAN relaxation (14 atoms, 120 k-points, 9 steps): 45 s on 16 vCPUs (Intel Xeon).", "r²SCAN0 relaxation (14 atoms, 20 k-points, 8 steps): 81 s on 16 vCPUs (Intel Xeon).", "r²SCAN0 single point (14 atoms, 20 k-points): 49 s on 16 vCPUs (Intel Xeon).", "r²SCAN single point with band energies (14 atoms, 32 k-points, bands at 71 k-points): 13 s on 16 vCPUs (Intel Xeon).", "r²SCAN single point with band energies, 2 runs (14 atoms, 32 k-points): 19 s (bands at 7 k-points) and 31 s (bands at 27 k-points) on 4 vCPUs (Intel Xeon).", "r²SCAN0 single point with band energies (14 atoms, 48 k-points, bands at 3 k-points): 87 s on 16 vCPUs (Intel Xeon).", "Together these used 93 vCPU-minutes."]}}